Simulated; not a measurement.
{"formula": "Ba3SrZn2W2O12", "space_group": "R3m", "property": "point defect", "of": {"defect": "Ho on Sr's site"}, "method": {"name": "HSE06 supercell at one k-point, with the atoms held where r²SCAN left them after a search in PBEsol, and corrected for its size, with the 4f electrons of Ho held in the core, as many as Ho³⁺ has", "program": "VASP 6.6.1, with our DFT code for the band gap and the permittivities, and pydefect 0.10.1 for the correction", "known_error": "This sort of defect wasn't checked systematically, but donors' levels deeper than 0.1 eV were 0.3 eV from measured ones on average, and anion vacancies' 0.5 eV; any level at which the 4f shell of Ho gains or loses an electron is missing, and so is any charge that needs one."}, "notes": ["Charges from +1 to −1 were calculated, in a supercell of 60 atoms whose images lie 9.9 Å apart. There, at one mean-value k-point, away from Γ, VASP relaxed twelve defect structures with PBEsol, and then, with r²SCAN, the best at each charge that the defect held. A relaxation stops, often at its first step in the second functional, once it is predicted to gain under 4 meV more in the first or 8 meV in the second, and that gain is counted. One that runs out of steps may have up to 50 meV left. The size correction (after Kumagai and Oba) uses a static permittivity of 34 to 36 by axis.", "Only the nearest neighbours are listed, so longer bonds may be left out.", "In such a compound of W, HSE06's gap may be too wide as well as too narrow, and the levels' depths err with it.", "The remaining notes are on the crystal's structure and ground state.", "In a wide-gap oxide of Ti, V, Nb, Ta, Mo or W, the gap in r²SCAN is typically 0 to 15% below the measured edge of absorption, by our tests."], "caution": "Some of these results are doubtful; see the notes after them.", "values": {"host_band_gap_eV": 4.48, "stable_charges": [1, 0], "further_charges_may_be_stable": true, "transition_levels": [{"charges": "+1/0", "above_valence_band_eV": 3.89, "below_conduction_band_eV": 0.59}]}, "structure": {"cell": {"a": 5.716, "c": 27.984}, "sites": [["Ba", "3a", 0, 0, 0], ["Ba", "3a", 0, 0, 0.2499], ["Ba", "3a", 0, 0, 0.4997], ["Sr", "3a", 0, 0, 0.7498], ["Zn", "3a", 0, 0, 0.1246], ["Zn", "3a", 0, 0, 0.6251], ["W", "3a", 0, 0, 0.3756], ["W", "3a", 0, 0, 0.8739], ["O", "9b", 0.1576, 0.8424, 0.8339], ["O", "9b", 0.1599, 0.8401, 0.3362], ["O", "9b", 0.1745, 0.8255, 0.0816], ["O", "9b", 0.1748, 0.8252, 0.5806]], "relaxed_in": "r²SCAN", "starting_structure": "a calculated one from the Materials Project"}, "ground_state": {"method": "r²SCAN", "program": "our DFT code", "energy_above_hull_meV_per_atom": 6, "magnetic_order": "none"}, "notes_on_the_results": {"notes": ["VASP then ran HSE06 on three of the defect's structures and on the perfect cell, with the atoms held. Those are the states that were stable in r²SCAN or might become so, and the hybrid hasn't tested any other charge. The valence-band top is the perfect cell's highest level, moved by r²SCAN's step from its k-point to the true top, and the gap of 4.5 eV is HSE06's by our DFT code. These values leave out spin–orbit coupling, which narrows the ground state's gap by 0.09 eV.", "As the Fermi level rises through the gap, the defect's charge goes from +1 to 0. (+1/0) lies 3.89 eV above the valence-band top and 0.59 eV below the conduction-band bottom. No negative state was found to be stable in the gap (but no starting structure put a second electron into the first one's distortion).", "Counting from the valence-band top, the study from r²SCAN's energies, in the same gap, has (+1/0) at 3.69 eV. That study's energy at a charge of 0 isn't plain r²SCAN's, whose self-interaction tends to spread a carrier. The trapped electron's energy is taken from its orbital, as calculated in the same structure without that carrier.", "At a charge of +1, it has 6 O at 2.28 to 2.43 Å, where Sr had 12 O at 2.83 to 2.86 Å (of which 6 O are now 3.12 to 3.41 Å away), and lies 0.6 Å off the site. At a charge of 0, with one unpaired electron and 79% of the atoms' spin on one W, it has 6 O at 2.22 to 2.43 Å, where Sr had 12 O at 2.83 to 2.86 Å (of which 6 O are now 3.16 to 3.47 Å away), and lies 0.6 Å off the site.", "With self-interaction taken out, the study in r²SCAN traps an electron 0.80 eV from the conduction-band bottom, at a charge of 0. Methods can differ by half an eV or more on such a carrier, even on one structure.", "The 4f electrons of Ho are held in the core, so any band edge, level or trapping that they would bring is left out. At a charge of −1 the extra electrons spread widely from each of the search's usual starting structures that settled in PBEsol, whose conduction band lies too low. A DX centre isn't ruled out."]}, "run_times": {"this_property": ["Our DFT code, r²SCAN single point (20 atoms, 32 k-points): 15 s on 4 vCPUs (Intel Xeon).", "Our DFT code, HSE06 single point with band energies (20 atoms, 25 k-points, bands at 3 k-points): 63 s on 16 vCPUs (AMD EPYC).", "Our DFT code, r²SCAN single point with band energies (20 atoms, 108 k-points, bands at 4 k-points): 24 s on 4 vCPUs (Intel Xeon).", "Our DFT code, r²SCAN DFPT Γ-point phonons, permittivity and Born charges with their ground state (20 atoms, 32 k-points, further k-points of its own for the field's response): 41 s on 16 vCPUs (AMD EPYC).", "pydefect, finite-size charge corrections, 22 runs: 2 to 4 s each on 4 vCPUs, summing to 58 s.", "Its runs, timed or not, include those on the perfect crystal, and the semilocal search for the defect's structures."]}}